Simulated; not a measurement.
{"film": "amorphous Ga–Zn oxide (Ga:Zn = 2:1)", "defect": "one H in an oxygen vacancy", "method": "Plane-wave PAW DFT in VASP 6.6.1, with the potentials In_d, Ga_d_GW, Zn, O and H, at 450 eV, in a periodic amorphous cell of about 72 metal atoms, made self-consistent at the one k-point (¼, ¼, ¼). Each run begins with a rough one in PBEsol, which in a charged cell gives a BRMIX warning, as it starts from neutral atoms. Every run is a single point at a structure that r²SCAN relaxed in our DFT code, in a cell that a learned potential had quenched. A defect's structure is a minimum from a search about one site. It needn't be the lowest there, nor its charge the stable one. The cell has one defect for about 100 O, and a uniform background cancels any charge. Its O are matched to the perfect film's by the least movement, which also names any vacant site, and a distance from the defect is from the nearest of that site and its H. r²SCAN and LAK are meta-GGAs, and HSE06 is a screened hybrid. A shift is a core electron's binding energy, as XPS sees it, less its element's mean in the perfect cell. An initial-state shift has no hole, and is that of the depth of r²SCAN's 1s level, for the metals too. A shift with the hole comes from the cost in total energy of taking an electron from one atom's O 1s, In 3d, Ga 2p or Zn 2p shell and out of the cell, while the valence electrons relax, without spin, and the atoms and the other core electrons are held. That cost less the 1s level's depth is set against its mean over eight O, or two atoms of that metal, drawn at random from the perfect cell, and the difference is added to the initial-state shift. A defect's cell is aligned with the perfect one on the levels of the half of the atoms that lie furthest from the defect. The atoms described are any hydroxyl's O, the nearest metal to any H on metal and, where electrons are trapped, the nearby metal or pair of metals whose spheres gain most s electrons in r²SCAN. Beside an H, those must also match the metals that hold the electrons in our DFT code. If that leaves no O or no metal, the most changed one is added, which is that within 4 Å whose 1s level the defect moves most, up or down. In, Ga and Zn count as bonded to O within 2.65, 2.35 and 2.5 Å, and to H within 2.45, 2.2 and 2.25, and H to O within 1.3.", "film's_making": "The film is modelled by 8 cubic, periodic and stoichiometric cells of 168 atoms, with no surface and no hydrogen of their own. A learned potential cooled each from a melt, at 10 K/ps from 1,900 to 700 K, at no pressure. r²SCAN relaxed the cells to zero pressure, though a cube keeps a shear stress of about 1 GPa, and aged them: it put a vacancy (neutral, and +2) or a proton at each O, or a hydride beside each metal atom, relaxed, undid that and relaxed again, and kept any form that was over 0.04 eV lower with no O–O or metal–metal bond. A wider search can still find lower ones. A sputtered or ALD film isn't made so, and its structure may differ.", "known_errors": "An initial-state shift can have the wrong sign beside a defect: in our first 450 or so defects, r²SCAN's hole added 0.4 to 1.0 eV at a hydroxyl, and took 0.3 to 1.0 eV from a metal with trapped electrons, 0.2 ± 0.1 from a hydride's metal and 0.1 ± 0.2 from an O beside a vacancy. Beside a charged defect that was alone, with no free carriers, the shifts would be roughly 0.2 eV higher for each positive charge and lower for each negative one, which can be 100% of them, and that isn't added. The few drawn atoms leave the zero of the shifts with a hole unsure by about 0.04 eV, or 8% of a shift of 0.5 eV. In five defects' cells, a cutoff of 600 eV or four k-points moved r²SCAN's shifts by at most 0.01 eV, or 2% of their mean size. Between gases, such shifts were within about 5% of those of PySCF with all electrons, though each metal had only two or three gases. No larger cell was tried, and no second code has repeated a film.", "lab_check": "Against hydroxyls' measured O 1s shifts in eight crystalline hydroxides and oxyhydroxides, r²SCAN's were 14% (0.16 eV) off on average, mostly too small, which passes our bar of 25%. LAK's and HSE06's were 12% off. In amorphous InGaZnO₄, ZnGa₂O₄ and ZnAl₂O₄, seven separations of O 1s from a metal's line, less the same in that metal's own oxide, were 92% (0.23 eV) off in r²SCAN, which misses that bar, though the sources themselves scatter by 0.1 to 0.3 eV. The shifts of metal–metal bonds in GaSe and InSe had the right sign and were 33% too small, but are too few for a test. No shift at a vacancy or a hydride was checked.", "series": "XPS shifts: single H atoms in oxygen vacancies in amorphous Ga–Zn oxide (Ga:Zn = 2:1)", "cell": {"name": "cell 3, site 93", "atoms_with_no_defect": "Ga48 Zn24 O96", "side_Å": 12.69, "film's_density_g/cm³": 5.08}, "charge": "+1", "hydrogen_is": "H on metal", "metals_about_the_vacant_site_in_the_perfect_film": "Ga2Zn2", "atoms_within_4_Å_of_the_defect_or_described_below,_by_their_numbers_in_this_cell,_xyz_in_Å": "the vacant site: -0.39 -1.08 0.10; H 167: 0.00 0.00 0.00; Ga 40: -0.88 1.11 -0.75; Zn 59: 1.83 0.28 0.48; O 110: -0.79 -3.21 -0.03; Ga 21: 0.02 -2.53 -1.52; Zn 60: -0.89 -2.61 1.84; O 92: 1.54 -0.98 1.93; O 142: -0.25 -1.05 -2.57; O 117: -0.55 2.66 0.18; O 129: 2.45 0.15 -1.36; O 141: -2.44 0.48 -1.47; O 104: 0.02 1.79 -2.33; O 157: -0.43 1.16 2.76; O 106: 1.89 2.16 1.16; O 145: 1.88 -2.67 -1.32; Zn 69: 1.25 0.29 -2.99; O 113: -1.24 -1.34 3.28; Ga 36: 0.29 2.67 1.95; O 90: -3.14 0.15 1.51; O 121: -3.54 -2.57 0.06; Zn 71: 1.03 3.11 -1.19; Ga 28: -1.91 -0.44 -3.01; Ga 39: 0.77 -0.10 3.45; O 93: 0.72 -3.83 2.11; Ga 17: 2.20 -2.67 2.23; Zn 65: -2.54 -4.25 0.28; Ga 27: -2.18 0.37 3.28; Ga 13: -4.19 -1.39 1.24; Ga 10: 3.18 -1.52 -1.88", "atoms": [{"line": "O 1s of atom 104", "is": "the most changed O within 4 Å", "neighbours_(and_how_many_O_each_metal_has)": "Ga at 1.92 Å (5 O), Ga at 1.94 Å (3 O), Zn at 2.02 Å (4 O), Zn at 2.05 Å (4 O)", "from_the_defect_Å": 2.94, "in_the_perfect_film": "Ga at 1.82 Å (5 O), Zn at 1.90 Å (4 O), Zn at 1.94 Å (4 O)", "moved_from_there_Å": 0.26, "initial-state_shift_in_r²SCAN_eV": 0.09, "of_which_the_change_from_the_perfect_film_eV": 1.2, "shift_with_the_hole_eV": {"r²SCAN": 0.0, "LAK": -0.02, "HSE06": -0.02}}, {"line": "Ga 2p of atom 40", "is": "the nearest metal to an H on metal", "neighbours": "O at 1.83, 1.83 and 1.94 Å; H at 1.60 Å; nearest metal Zn at 2.80 Å", "from_the_defect_Å": 1.6, "in_the_perfect_film": "O at 1.82, 1.85, 1.85 and 1.96 Å; nearest metal Zn at 2.90 Å", "moved_from_there_Å": 1.23, "initial-state_shift_in_r²SCAN_eV": 0.18, "of_which_the_change_from_the_perfect_film_eV": 0.07, "shift_with_the_hole_eV": {"r²SCAN": 0.0, "LAK": 0.0, "HSE06": -0.02}}], "other_atoms_within_4_Å": {"columns": "the atom (and its neighbours), its distance from the defect in Å, its initial-state shift in r²SCAN, and the change in that from the perfect film, in eV", "rows": ["Zn 59 (3 O and 1 H, was 5 O) 1.91 0.86 0.66", "O 110 (GaZn2, was Ga2Zn2) 2.16 -0.09 0.49", "Ga 21 (4 O, was 5 O) 2.21 -0.20 0.20", "Zn 60 (4 O, was 5 O) 2.36 0.46 0.34", "O 92 (Ga2Zn) 2.66 0.54 0.29", "O 142 (Ga2Zn, was Ga2Zn2) 2.68 0.16 0.20", "O 117 (Ga3Zn, was Ga2Zn2) 2.72 -0.38 -0.12", "O 129 (GaZn3) 2.80 0.21 0.09", "O 141 (Ga2Zn) 2.89 0.05 0.02", "O 157 (Ga3) 3.03 0.23 -0.18", "O 106 (Ga2Zn) 3.10 0.22 0.44", "O 145 (Ga3) 3.11 -0.41 0.11", "Zn 69 (4 O) 3.25 -0.12 0.42", "O 113 (Ga2Zn) 3.29 0.22 0.25", "Ga 36 (5 O) 3.32 0.10 0.02", "O 90 (Ga3) 3.32 0.14 -0.93", "O 121 (GaZn2) 3.48 -0.56 -0.25", "Zn 71 (4 O) 3.48 0.10 0.37", "Ga 28 (4 O) 3.52 -0.05 0.12", "Ga 39 (4 O) 3.54 0.09 0.07", "O 93 (Ga2Zn2) 3.57 0.19 0.14", "Ga 17 (4 O) 3.70 -0.06 0.09", "Zn 65 (5 O, was 6 O) 3.83 0.16 0.14", "Ga 27 (5 O, was 4 O) 3.93 0.36 -0.21", "Ga 13 (4 O) 3.98 -0.01 -0.44", "Ga 10 (4 O) 4.00 -0.27 0.05"]}, "initial-state_shifts_in_r²SCAN_of_the_cell's_95_O": {"mean_change_from_the_perfect_film_of_the_14_within_4_Å_eV": 0.12, "greatest_eV": {"here": 0.84, "at_the_same_sites_in_the_perfect_film": 1.07}, "number_over_+0.8_eV": {"here": 1, "at_the_same_sites_in_the_perfect_film": 4}}, "rough_addition_to_the_shifts_beside_the_defect_if_it_were_alone,_with_no_background_or_free_carriers,_as_a_point_charge_in_the_film's_calculated_static_permittivity_eV": 0.26, "mean_seconds_for_one_hole_on_16_vCPUs,_with_the_last_two_starting_from_r²SCAN's_orbitals": {"the start in PBEsol": 253, "r²SCAN": 288, "LAK": 311, "HSE06": 2866}, "run_times": ["r²SCAN ground state, with core levels and field gradients, in VASP, 2 runs (168 atoms): 348 to 660 s each on 16 vCPUs (AMD EPYC, Intel Xeon).", "single points with a core hole in r²SCAN, then LAK, then HSE06, in VASP, 2 runs (168 atoms): 3,284 to 4,158 s each on 16 vCPUs (AMD EPYC, Intel Xeon).", "LAK ground state, with core levels and field gradients, in VASP (168 atoms): 636 s on 16 vCPUs (Intel Xeon).", "HSE06 ground state, with core levels and field gradients, in VASP (168 atoms): 3,299 s on 16 vCPUs (Intel Xeon)."]}